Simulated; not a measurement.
{"material": "amorphous Nb₀.₈Ti₀.₂O₂.₀₆N₀.₂₃ on 4H-SiC", "family": "amorphous insulators on GaN and silicon carbide", "design": {"channel": "4H-SiC", "host": "Nb", "guest": "Ti", "share": 0.2, "nitrogen": 0.1}, "what": "one periodic stack of amorphous Nb₀.₈Ti₀.₂O₂.₀₆N₀.₂₃ and 4H-SiC(0001), with two interfaces", "formula": "Nb24Ti6C120H24N8O72Si120", "method": "Quenched from the melt with the learned potential PET-MAD, and partly relaxed in r²SCAN with the channel's inner planes held. The barriers use this stack's line-up, HSE06 edges for the channel, and dielectric-dependent PBE0 edges for the vibrating glass. The channel is two mirrored halves, whose backs are capped with hydrogen and face each other across a gap.", "check_against_measurements": {"summary": "Barriers for holes were compared with 18 photoemission values from three groups, mostly of simple oxides on GaN. A change of insulator within one group's values was 0.63 eV off, against 1.03 eV for predicting no change, but among the metal oxides alone it was hardly better than predicting no change. Barriers for electrons failed the same check (1.6 eV off, no better than no change), and oxynitrides, the interface's own dipole and the other properties are unchecked.", "properties": {"barrier for holes": {"bar": "missed, with an error in a change of 0.63 eV, where 0.5 was allowed and predicting no change gives 1.03", "least_change_taken_as_resolved": "0.65 eV"}}, "failed": {"barrier for electrons": "an error in a change of 1.63 eV, against a bar of 0.50 and 1.60 for predicting no change"}}, "known_limit": "Against 12 measured cases on GaN and SiC, ten of this method's conduction edges were within about 0.8 eV, as often high as low. MgO's was about 3 eV too low, and that of an oxide of Al and Ti 1.5 eV too high. So a change in the barrier for electrons between insulators was no better than predicting none.", "caveats": ["By our own rule, a cell is partly crystallised if its cations' strongest Bragg peak is over half a perfect crystal's. Glassy ones have 0.15 to 0.4 of it, and some lie between.", "The hybrid's gaps of these glasses can miss those of real films by about 2 eV either way. Silica's is 9.9 eV against a measured 8.9 (Afanas'ev and Stesmans, 2000), and MgO's barriers on GaN are 2.3 eV for holes and 0.1 for electrons, against a measured 1.2 and 2.8 (Supardan and colleagues, 2019)."], "quench_ps": 13.8, "partly_crystallised": false, "strongest_bragg_peak_of_the_cations": 0.454, "barriers_ev": {"electrons": -0.338, "holes": 1.591}, "r2scan_gap_at_one_k_point_ev": 1.72, "largest_force_left_ev_angstrom": 0.347, "structure_from_learned_potential": {"lattice_angstrom": [[9.228, 5.328, 0.0], [-9.228, 5.328, 0.0], [0.0, 0.0, 47.969]], "sites_fractional": [["Si", 0.9951, 0.5002, 0.5708], ["Si", 0.1641, 0.8305, 0.5714], ["Si", 0.9954, 0.9972, 0.5712], ["Si", 0.1586, 0.3313, 0.5707], ["Si", 0.3251, 0.6596, 0.5701], ["Si", 0.3266, 0.1608, 0.5735], ["Si", 0.4959, 0.5003, 0.5731], ["Si", 0.6665, 0.8307, 0.5709], ["Si", 0.4952, 0.9934, 0.5711], ["Si", 0.6652, 0.3262, 0.5742], ["Si", 0.8318, 0.664, 0.5715], ["Si", 0.8271, 0.1602, 0.5697], ["C", 0.1624, 0.6647, 0.5573], ["C", 0.3306, 0.9979, 0.5586], ["C", 0.1633, 0.1652, 0.5591], ["C", 0.3291, 0.4955, 0.5582], ["C", 0.4965, 0.8273, 0.5585], ["C", 0.497, 0.3306, 0.5615], ["C", 0.6642, 0.663, 0.5587], ["C", 0.8308, 0.9964, 0.5572], ["C", 0.6606, 0.1612, 0.5582], ["C", 0.8272, 0.4957, 0.5588], ["C", 0.9981, 0.8314, 0.5583], ["C", 0.9932, 0.3315, 0.5578], ["Si", 0.1658, 0.6665, 0.5184], ["Si", 0.3329, 0.0, 0.5191], ["Si", 0.1663, 0.1664, 0.5192], ["Si", 0.3329, 0.4992, 0.5188], ["Si", 0.4996, 0.8324, 0.5189], ["Si", 0.4997, 0.3328, 0.5202], ["Si", 0.6662, 0.6658, 0.5191], ["Si", 0.8329, 0.9992, 0.5184], ["Si", 0.6653, 0.166, 0.5189], ["Si", 0.8318, 0.4989, 0.5192], ["Si", 0.9997, 0.8329, 0.519], ["Si", 0.9988, 0.3332, 0.5186], ["C", 0.1667, 0.5, 0.5058], ["C", 0.3333, 0.8333, 0.5058], ["C", 0.1667, 1.0, 0.5058], ["C", 0.3333, 0.3333, 0.5058], ["C", 0.5, 0.6667, 0.5058], ["C", 0.5, 0.1667, 0.5058], ["C", 0.6667, 0.5, 0.5058], ["C", 0.8333, 0.8333, 0.5058], ["C", 0.6667, 1.0, 0.5058], ["C", 0.8333, 0.3333, 0.5058], ["C", 0.0, 0.6667, 0.5058], ["C", 0.0, 0.1667, 0.5058], ["Si", 0.1667, 0.5, 0.4663], ["Si", 0.3333, 0.8333, 0.4663], ["Si", 0.1667, 1.0, 0.4663], ["Si", 0.3333, 0.3333, 0.4663], ["Si", 0.5, 0.6667, 0.4663], ["Si", 0.5, 0.1667, 0.4663], ["Si", 0.6667, 0.5, 0.4663], ["Si", 0.8333, 0.8333, 0.4663], ["Si", 0.6667, 1.0, 0.4663], ["Si", 0.8333, 0.3333, 0.4663], ["Si", 0.0, 0.6667, 0.4663], ["Si", 0.0, 0.1667, 0.4663], ["C", 0.1667, 0.6667, 0.4532], ["C", 0.3333, 0.0, 0.4532], ["C", 0.1667, 0.1667, 0.4532], ["C", 0.3333, 0.5, 0.4532], ["C", 0.5, 0.8333, 0.4532], ["C", 0.5, 0.3333, 0.4532], ["C", 0.6667, 0.6667, 0.4532], ["C", 0.8333, 0.0, 0.4532], ["C", 0.6667, 0.1667, 0.4532], ["C", 0.8333, 0.5, 0.4532], ["C", 0.0, 0.8333, 0.4532], ["C", 0.0, 0.3333, 0.4532], ["Si", 0.1667, 0.6667, 0.4138], ["Si", 0.3333, 0.0, 0.4138], ["Si", 0.1667, 0.1667, 0.4138], ["Si", 0.3333, 0.5, 0.4138], ["Si", 0.5, 0.8333, 0.4138], ["Si", 0.5, 0.3333, 0.4138], ["Si", 0.6667, 0.6667, 0.4138], ["Si", 0.8333, 0.0, 0.4138], ["Si", 0.6667, 0.1667, 0.4138], ["Si", 0.8333, 0.5, 0.4138], ["Si", 0.0, 0.8333, 0.4138], ["Si", 0.0, 0.3333, 0.4138], ["C", 1.0, 0.5, 0.4008], ["C", 0.1667, 0.8333, 0.4008], ["C", 0.0, 0.0, 0.4008], ["C", 0.1667, 0.3333, 0.4008], ["C", 0.3333, 0.6667, 0.4008], ["C", 0.3333, 0.1667, 0.4008], ["C", 0.5, 0.5, 0.4008], ["C", 0.6667, 0.8333, 0.4008], ["C", 0.5, 1.0, 0.4008], ["C", 0.6667, 0.3333, 0.4008], ["C", 0.8333, 0.6667, 0.4008], ["C", 0.8333, 0.1667, 0.4008], ["Si", 1.0, 0.5, 0.3613], ["Si", 0.1667, 0.8333, 0.3613], ["Si", 0.0, 0.0, 0.3613], ["Si", 0.1667, 0.3333, 0.3613], ["Si", 0.3333, 0.6667, 0.3613], ["Si", 0.3333, 0.1667, 0.3613], ["Si", 0.5, 0.5, 0.3613], ["Si", 0.6667, 0.8333, 0.3613], ["Si", 0.5, 1.0, 0.3613], ["Si", 0.6667, 0.3333, 0.3613], ["Si", 0.8333, 0.6667, 0.3613], ["Si", 0.8333, 0.1667, 0.3613], ["C", 0.1667, 0.6667, 0.3482], ["C", 0.3333, 0.0, 0.3482], ["C", 0.1667, 0.1667, 0.3482], ["C", 0.3333, 0.5, 0.3482], ["C", 0.5, 0.8333, 0.3482], ["C", 0.5, 0.3333, 0.3482], ["C", 0.6667, 0.6667, 0.3482], ["C", 0.8333, 0.0, 0.3482], ["C", 0.6667, 0.1667, 0.3482], ["C", 0.8333, 0.5, 0.3482], ["C", 0.0, 0.8333, 0.3482], ["C", 0.0, 0.3333, 0.3482], ["H", 0.1667, 0.6667, 0.3259], ["H", 0.3333, 0.0, 0.3259], ["H", 0.1667, 0.1667, 0.3259], ["H", 0.3333, 0.5, 0.3259], ["H", 0.5, 0.8333, 0.3259], ["H", 0.5, 0.3333, 0.3259], ["H", 0.6667, 0.6667, 0.3259], ["H", 0.8333, 0.0, 0.3259], ["H", 0.6667, 0.1667, 0.3259], ["H", 0.8333, 0.5, 0.3259], ["H", 0.0, 0.8333, 0.3259], ["H", 0.0, 0.3333, 0.3259], ["Si", 0.0014, 0.5014, 0.9992], ["Si", 0.1679, 0.8347, 0.0019], ["Si", 0.9993, 0.0006, 0.0008], ["Si", 0.1654, 0.3386, 0.9984], ["Si", 0.3354, 0.6718, 0.9992], ["Si", 0.3324, 0.1713, 0.0008], ["Si", 0.5018, 0.503, 0.9992], ["Si", 0.6696, 0.8358, 0.9997], ["Si", 0.5028, 0.003, 0.9993], ["Si", 0.6665, 0.3386, 0.9989], ["Si", 0.8336, 0.6699, 0.9994], ["Si", 0.8315, 0.1681, 0.9999], ["C", 0.1677, 0.6683, 0.0133], ["C", 0.3354, 0.0035, 0.013], ["C", 0.165, 0.1703, 0.0127], ["C", 0.3344, 0.5035, 0.012], ["C", 0.5026, 0.8364, 0.0127], ["C", 0.4994, 0.3359, 0.013], ["C", 0.6671, 0.6688, 0.0131], ["C", 0.8342, 0.0022, 0.0133], ["C", 0.6659, 0.1707, 0.0126], ["C", 0.8348, 0.5032, 0.0122], ["C", 0.0007, 0.8346, 0.0136], ["C", 0.9988, 0.3344, 0.0128], ["Si", 0.1667, 0.6665, 0.0525], ["Si", 0.3342, 0.0008, 0.0525], ["Si", 0.1662, 0.1678, 0.0523], ["Si", 0.3336, 0.5007, 0.0518], ["Si", 0.5005, 0.8336, 0.0521], ["Si", 0.5, 0.3339, 0.0523], ["Si", 0.6665, 0.6669, 0.0523], ["Si", 0.8335, 0.0004, 0.0525], ["Si", 0.6664, 0.1676, 0.0521], ["Si", 0.8336, 0.5004, 0.0519], ["Si", 0.9997, 0.8331, 0.0527], ["Si", 0.9998, 0.3334, 0.0521], ["C", 0.1667, 0.5, 0.0655], ["C", 0.3333, 0.8333, 0.0655], ["C", 0.1667, 1.0, 0.0655], ["C", 0.3333, 0.3333, 0.0655], ["C", 0.5, 0.6667, 0.0655], ["C", 0.5, 0.1667, 0.0655], ["C", 0.6667, 0.5, 0.0655], ["C", 0.8333, 0.8333, 0.0655], ["C", 0.6667, 1.0, 0.0655], ["C", 0.8333, 0.3333, 0.0655], ["C", 0.0, 0.6667, 0.0655], ["C", 0.0, 0.1667, 0.0655], ["Si", 0.1667, 0.5, 0.105], ["Si", 0.3333, 0.8333, 0.105], ["Si", 0.1667, 1.0, 0.105], ["Si", 0.3333, 0.3333, 0.105], ["Si", 0.5, 0.6667, 0.105], ["Si", 0.5, 0.1667, 0.105], ["Si", 0.6667, 0.5, 0.105], ["Si", 0.8333, 0.8333, 0.105], ["Si", 0.6667, 1.0, 0.105], ["Si", 0.8333, 0.3333, 0.105], ["Si", 0.0, 0.6667, 0.105], ["Si", 0.0, 0.1667, 0.105], ["C", 0.1667, 0.6667, 0.1181], ["C", 0.3333, 0.0, 0.1181], ["C", 0.1667, 0.1667, 0.1181], ["C", 0.3333, 0.5, 0.1181], ["C", 0.5, 0.8333, 0.1181], ["C", 0.5, 0.3333, 0.1181], ["C", 0.6667, 0.6667, 0.1181], ["C", 0.8333, 0.0, 0.1181], ["C", 0.6667, 0.1667, 0.1181], ["C", 0.8333, 0.5, 0.1181], ["C", 0.0, 0.8333, 0.1181], ["C", 0.0, 0.3333, 0.1181], ["Si", 0.1667, 0.6667, 0.1575], ["Si", 0.3333, 0.0, 0.1575], ["Si", 0.1667, 0.1667, 0.1575], ["Si", 0.3333, 0.5, 0.1575], ["Si", 0.5, 0.8333, 0.1575], ["Si", 0.5, 0.3333, 0.1575], ["Si", 0.6667, 0.6667, 0.1575], ["Si", 0.8333, 0.0, 0.1575], ["Si", 0.6667, 0.1667, 0.1575], ["Si", 0.8333, 0.5, 0.1575], ["Si", 0.0, 0.8333, 0.1575], ["Si", 0.0, 0.3333, 0.1575], ["C", 1.0, 0.5, 0.1705], ["C", 0.1667, 0.8333, 0.1705], ["C", 0.0, 0.0, 0.1705], ["C", 0.1667, 0.3333, 0.1705], ["C", 0.3333, 0.6667, 0.1705], ["C", 0.3333, 0.1667, 0.1705], ["C", 0.5, 0.5, 0.1705], ["C", 0.6667, 0.8333, 0.1705], ["C", 0.5, 1.0, 0.1705], ["C", 0.6667, 0.3333, 0.1705], ["C", 0.8333, 0.6667, 0.1705], ["C", 0.8333, 0.1667, 0.1705], ["Si", 1.0, 0.5, 0.21], ["Si", 0.1667, 0.8333, 0.21], ["Si", 0.0, 0.0, 0.21], ["Si", 0.1667, 0.3333, 0.21], ["Si", 0.3333, 0.6667, 0.21], ["Si", 0.3333, 0.1667, 0.21], ["Si", 0.5, 0.5, 0.21], ["Si", 0.6667, 0.8333, 0.21], ["Si", 0.5, 1.0, 0.21], ["Si", 0.6667, 0.3333, 0.21], ["Si", 0.8333, 0.6667, 0.21], ["Si", 0.8333, 0.1667, 0.21], ["C", 0.1667, 0.6667, 0.2231], ["C", 0.3333, 0.0, 0.2231], ["C", 0.1667, 0.1667, 0.2231], ["C", 0.3333, 0.5, 0.2231], ["C", 0.5, 0.8333, 0.2231], ["C", 0.5, 0.3333, 0.2231], ["C", 0.6667, 0.6667, 0.2231], ["C", 0.8333, 0.0, 0.2231], ["C", 0.6667, 0.1667, 0.2231], ["C", 0.8333, 0.5, 0.2231], ["C", 0.0, 0.8333, 0.2231], ["C", 0.0, 0.3333, 0.2231], ["H", 0.1667, 0.6667, 0.2454], ["H", 0.3333, 0.0, 0.2454], ["H", 0.1667, 0.1667, 0.2454], ["H", 0.3333, 0.5, 0.2454], ["H", 0.5, 0.8333, 0.2454], ["H", 0.5, 0.3333, 0.2454], ["H", 0.6667, 0.6667, 0.2454], ["H", 0.8333, 0.0, 0.2454], ["H", 0.6667, 0.1667, 0.2454], ["H", 0.8333, 0.5, 0.2454], ["H", 0.0, 0.8333, 0.2454], ["H", 0.0, 0.3333, 0.2454], ["O", 0.2198, 0.8066, 0.7611], ["N", 0.5625, 0.553, 0.7682], ["Nb", 0.6054, 0.6868, 0.7386], ["Nb", 0.2924, 0.7402, 0.7324], ["O", 0.8271, 0.4961, 0.9214], ["Nb", 0.1392, 0.1644, 0.8182], ["O", 0.8063, 0.9783, 0.9204], ["O", 0.1931, 0.2095, 0.8922], ["O", 0.5137, 0.5966, 0.7068], ["O", 0.7111, 0.6785, 0.9203], ["O", 0.9406, 0.8197, 0.7834], ["Ti", 0.2012, 0.0402, 0.6387], ["O", 0.459, 0.763, 0.6493], ["O", 0.8146, 0.1397, 0.6034], ["O", 0.1534, 0.3015, 0.8415], ["O", 0.5174, 0.1083, 0.7178], ["O", 0.4848, 0.9685, 0.6055], ["N", 0.833, 0.2905, 0.7258], ["O", 0.9862, 0.9933, 0.6053], ["Nb", 0.2459, 0.204, 0.7482], ["O", 0.1135, 0.7168, 0.8188], ["O", 0.517, 0.5021, 0.9652], ["O", 0.6886, 0.331, 0.8691], ["O", 0.7563, 0.896, 0.749], ["O", 0.8121, 0.1543, 0.9662], ["Nb", 0.7392, 0.2036, 0.6329], ["O", 0.3047, 0.6481, 0.6044], ["Nb", 0.6916, 0.577, 0.6856], ["Nb", 0.1208, 0.8422, 0.7911], ["Ti", 0.1303, 0.6684, 0.8567], ["O", 0.0068, 0.8602, 0.6473], ["O", 0.3126, 0.164, 0.9663], ["N", 0.0397, 0.1938, 0.7498], ["Nb", 0.2443, 0.4122, 0.8816], ["O", 0.0182, 0.5027, 0.9656], ["O", 0.956, 0.5352, 0.8674], ["O", 0.2282, 0.5714, 0.8637], ["Nb", 0.1161, 0.4548, 0.633], ["Nb", 0.2779, 0.3102, 0.6759], ["O", 0.2178, 0.0245, 0.8057], ["O", 0.9999, 0.5173, 0.605], ["O", 0.1394, 0.3437, 0.6044], ["Ti", 0.4322, 0.0488, 0.6831], ["O", 0.4625, 0.7552, 0.745], ["Nb", 0.1683, 0.0198, 0.8804], ["Nb", 0.145, 0.4869, 0.9371], ["O", 0.6889, 0.3671, 0.7721], ["N", 0.6821, 0.301, 0.6096], ["Nb", 0.0256, 0.331, 0.7243], ["O", 0.1693, 0.8269, 0.6056], ["Nb", 0.526, 0.3812, 0.7854], ["O", 0.3078, 0.9893, 0.9206], ["O", 0.6872, 0.8474, 0.9654], ["O", 0.7766, 0.7018, 0.7158], ["Nb", 0.9727, 0.6679, 0.6354], ["Nb", 0.8284, 0.8909, 0.6337], ["Nb", 0.8536, 0.3883, 0.8961], ["O", 0.3696, 0.1408, 0.8661], ["Ti", 0.4796, 0.5873, 0.6418], ["N", 0.2927, 0.3007, 0.7151], ["Nb", 0.6854, 0.0393, 0.9356], ["O", 0.3304, 0.683, 0.9652], ["O", 0.076, 0.2962, 0.6904], ["O", 0.6465, 0.4092, 0.709], ["O", 0.7216, 0.1884, 0.9121], ["O", 0.9309, 0.338, 0.6478], ["O", 0.1159, 0.999, 0.7473], ["N", 0.8433, 0.5721, 0.6634], ["O", 0.6855, 0.712, 0.6554], ["O", 0.3055, 0.1393, 0.6076], ["O", 0.1449, 0.6467, 0.6469], ["Nb", 0.1814, 0.9998, 0.945], ["O", 0.1783, 0.848, 0.9668], ["O", 0.2963, 0.9313, 0.6523], ["O", 0.5393, 0.3774, 0.9086], ["O", 0.8446, 0.6691, 0.6059], ["O", 0.5093, 0.8817, 0.9191], ["O", 0.3463, 0.1564, 0.6717], ["O", 0.3261, 0.8514, 0.7015], ["O", 0.31, 0.4945, 0.9165], ["O", 0.1683, 0.8428, 0.872], ["O", 0.5043, 0.9944, 0.965], ["O", 0.2838, 0.2882, 0.7889], ["O", 0.1999, 0.6793, 0.921], ["Nb", 0.9388, 0.9921, 0.7632], ["Ti", 0.3473, 0.8303, 0.9376], ["N", 0.0293, 0.3804, 0.9063], ["O", 0.1533, 0.542, 0.7289], ["O", 0.5337, 0.3718, 0.8253], ["O", 0.1372, 0.1554, 0.6525], ["O", 0.9604, 0.0784, 0.8002], ["Nb", 0.347, 0.8164, 0.6302], ["Nb", 0.6589, 0.2846, 0.7341], ["Nb", 0.6463, 0.4895, 0.9381], ["O", 0.6611, 0.3555, 0.9652], ["O", 0.4905, 0.5219, 0.607], ["O", 0.5883, 0.1062, 0.6612], ["O", 0.1621, 0.3534, 0.9647], ["N", 0.2801, 0.4755, 0.6543], ["Nb", 0.5153, 0.3313, 0.866], ["O", 0.8107, 0.0223, 0.6516], ["O", 0.8264, 0.6798, 0.9655], ["O", 0.04, 0.9374, 0.9151], ["Ti", 0.8222, 0.8371, 0.9397], ["O", 0.4346, 0.2254, 0.7572], ["O", 0.0699, 0.0192, 0.8492], ["O", 0.4948, 0.4459, 0.6641], ["O", 0.4262, 0.4539, 0.8679], ["O", 0.0007, 0.9818, 0.9664], ["O", 0.682, 0.8339, 0.605]]}, "structure_after_r2scan": {"lattice_angstrom": [[9.228, 5.328, 0.0], [-9.228, 5.328, 0.0], [0.0, 0.0, 47.969]], "sites_fractional": [["Si", 0.9973, 0.5019, 0.5704], ["Si", 0.1665, 0.8327, 0.5709], ["Si", 1.0, 0.9989, 0.5714], ["Si", 0.1612, 0.3327, 0.5707], ["Si", 0.3272, 0.6617, 0.5707], ["Si", 0.3303, 0.1633, 0.5717], ["Si", 0.4975, 0.5016, 0.5729], ["Si", 0.6687, 0.8318, 0.5712], ["Si", 0.496, 0.9937, 0.5712], ["Si", 0.6675, 0.3295, 0.5736], ["Si", 0.8327, 0.6648, 0.571], ["Si", 0.8281, 0.1617, 0.5707], ["C", 0.1649, 0.6665, 0.5574], ["C", 0.3326, 0.9987, 0.558], ["C", 0.1651, 0.1668, 0.5587], ["C", 0.3307, 0.4974, 0.5584], ["C", 0.4986, 0.8284, 0.5587], ["C", 0.4995, 0.3332, 0.5608], ["C", 0.6653, 0.6642, 0.5587], ["C", 0.8337, 0.9986, 0.5581], ["C", 0.6619, 0.1621, 0.5585], ["C", 0.8297, 0.4976, 0.5583], ["C", 0.9997, 0.8325, 0.5582], ["C", 0.9946, 0.332, 0.5582], ["Si", 0.1663, 0.6669, 0.5185], ["Si", 0.3333, 0.9997, 0.5188], ["Si", 0.1662, 0.1666, 0.519], ["Si", 0.3332, 0.4996, 0.5189], ["Si", 0.4998, 0.8323, 0.519], ["Si", 0.5003, 0.3336, 0.5199], ["Si", 0.6662, 0.6658, 0.5191], ["Si", 0.8336, 0.9997, 0.5188], ["Si", 0.6656, 0.166, 0.5191], ["Si", 0.8322, 0.4992, 0.519], ["Si", 0.0001, 0.8332, 0.5189], ["Si", 0.9987, 0.3331, 0.5188], ["C", 0.1667, 0.5, 0.5058], ["C", 0.3333, 0.8333, 0.5058], ["C", 0.1667, 1.0, 0.5058], ["C", 0.3333, 0.3333, 0.5058], ["C", 0.5, 0.6667, 0.5058], ["C", 0.5, 0.1667, 0.5058], ["C", 0.6667, 0.5, 0.5058], ["C", 0.8333, 0.8333, 0.5058], ["C", 0.6667, 1.0, 0.5058], ["C", 0.8333, 0.3333, 0.5058], ["C", 0.0, 0.6667, 0.5058], ["C", 0.0, 0.1667, 0.5058], ["Si", 0.1667, 0.5, 0.4663], ["Si", 0.3333, 0.8333, 0.4663], ["Si", 0.1667, 1.0, 0.4663], ["Si", 0.3333, 0.3333, 0.4663], ["Si", 0.5, 0.6667, 0.4663], ["Si", 0.5, 0.1667, 0.4663], ["Si", 0.6667, 0.5, 0.4663], ["Si", 0.8333, 0.8333, 0.4663], ["Si", 0.6667, 1.0, 0.4663], ["Si", 0.8333, 0.3333, 0.4663], ["Si", 0.0, 0.6667, 0.4663], ["Si", 0.0, 0.1667, 0.4663], ["C", 0.1667, 0.6667, 0.4532], ["C", 0.3333, 0.0, 0.4532], ["C", 0.1667, 0.1667, 0.4532], ["C", 0.3333, 0.5, 0.4532], ["C", 0.5, 0.8333, 0.4532], ["C", 0.5, 0.3333, 0.4532], ["C", 0.6667, 0.6667, 0.4532], ["C", 0.8333, 0.0, 0.4532], ["C", 0.6667, 0.1667, 0.4532], ["C", 0.8333, 0.5, 0.4532], ["C", 0.0, 0.8333, 0.4532], ["C", 0.0, 0.3333, 0.4532], ["Si", 0.1667, 0.6667, 0.4138], ["Si", 0.3333, 0.0, 0.4138], ["Si", 0.1667, 0.1667, 0.4138], ["Si", 0.3333, 0.5, 0.4138], ["Si", 0.5, 0.8333, 0.4138], ["Si", 0.5, 0.3333, 0.4138], ["Si", 0.6667, 0.6667, 0.4138], ["Si", 0.8333, 0.0, 0.4138], ["Si", 0.6667, 0.1667, 0.4138], ["Si", 0.8333, 0.5, 0.4138], ["Si", 0.0, 0.8333, 0.4138], ["Si", 0.0, 0.3333, 0.4138], ["C", 1.0, 0.5, 0.4008], ["C", 0.1667, 0.8333, 0.4008], ["C", 0.0, 0.0, 0.4008], ["C", 0.1667, 0.3333, 0.4008], ["C", 0.3333, 0.6667, 0.4008], ["C", 0.3333, 0.1667, 0.4008], ["C", 0.5, 0.5, 0.4008], ["C", 0.6667, 0.8333, 0.4008], ["C", 0.5, 1.0, 0.4008], ["C", 0.6667, 0.3333, 0.4008], ["C", 0.8333, 0.6667, 0.4008], ["C", 0.8333, 0.1667, 0.4008], ["Si", 1.0, 0.5, 0.3613], ["Si", 0.1667, 0.8333, 0.3613], ["Si", 0.0, 0.0, 0.3613], ["Si", 0.1667, 0.3333, 0.3613], ["Si", 0.3333, 0.6667, 0.3613], ["Si", 0.3333, 0.1667, 0.3613], ["Si", 0.5, 0.5, 0.3613], ["Si", 0.6667, 0.8333, 0.3613], ["Si", 0.5, 1.0, 0.3613], ["Si", 0.6667, 0.3333, 0.3613], ["Si", 0.8333, 0.6667, 0.3613], ["Si", 0.8333, 0.1667, 0.3613], ["C", 0.1667, 0.6667, 0.3482], ["C", 0.3333, 0.0, 0.3482], ["C", 0.1667, 0.1667, 0.3482], ["C", 0.3333, 0.5, 0.3482], ["C", 0.5, 0.8333, 0.3482], ["C", 0.5, 0.3333, 0.3482], ["C", 0.6667, 0.6667, 0.3482], ["C", 0.8333, 0.0, 0.3482], ["C", 0.6667, 0.1667, 0.3482], ["C", 0.8333, 0.5, 0.3482], ["C", 0.0, 0.8333, 0.3482], ["C", 0.0, 0.3333, 0.3482], ["H", 0.1667, 0.6667, 0.3259], ["H", 0.3333, 0.0, 0.3259], ["H", 0.1667, 0.1667, 0.3259], ["H", 0.3333, 0.5, 0.3259], ["H", 0.5, 0.8333, 0.3259], ["H", 0.5, 0.3333, 0.3259], ["H", 0.6667, 0.6667, 0.3259], ["H", 0.8333, 0.0, 0.3259], ["H", 0.6667, 0.1667, 0.3259], ["H", 0.8333, 0.5, 0.3259], ["H", 0.0, 0.8333, 0.3259], ["H", 0.0, 0.3333, 0.3259], ["Si", 0.0034, 0.5008, 0.9994], ["Si", 0.169, 0.8339, 0.0019], ["Si", 0.0006, 0.9994, 0.0007], ["Si", 0.1668, 0.3371, 0.9989], ["Si", 0.3366, 0.6707, 0.9996], ["Si", 0.3336, 0.1699, 0.0009], ["Si", 0.5032, 0.5015, 0.9991], ["Si", 0.6699, 0.8344, 0.0], ["Si", 0.5041, 0.0021, 0.9995], ["Si", 0.6683, 0.3372, 0.9992], ["Si", 0.8346, 0.6686, 0.9997], ["Si", 0.8327, 0.1671, 0.0001], ["C", 0.1689, 0.6679, 0.0132], ["C", 0.3365, 0.0026, 0.0129], ["C", 0.1661, 0.169, 0.0127], ["C", 0.336, 0.5025, 0.0119], ["C", 0.5034, 0.8355, 0.0127], ["C", 0.5007, 0.3347, 0.0129], ["C", 0.6679, 0.6677, 0.0131], ["C", 0.8354, 0.0012, 0.0131], ["C", 0.6673, 0.1697, 0.0126], ["C", 0.8364, 0.5024, 0.0122], ["C", 0.0017, 0.8336, 0.0134], ["C", 0.9998, 0.3333, 0.0129], ["Si", 0.1668, 0.6666, 0.0525], ["Si", 0.3344, 0.0006, 0.0525], ["Si", 0.1661, 0.1673, 0.0523], ["Si", 0.334, 0.5005, 0.0518], ["Si", 0.5007, 0.8335, 0.0522], ["Si", 0.5001, 0.3336, 0.0523], ["Si", 0.6665, 0.6666, 0.0523], ["Si", 0.8338, 0.0002, 0.0525], ["Si", 0.6665, 0.1674, 0.0522], ["Si", 0.834, 0.5003, 0.052], ["Si", 0.9999, 0.8329, 0.0527], ["Si", 0.9997, 0.3331, 0.0522], ["C", 0.1667, 0.5, 0.0655], ["C", 0.3333, 0.8333, 0.0655], ["C", 0.1667, 1.0, 0.0655], ["C", 0.3333, 0.3333, 0.0655], ["C", 0.5, 0.6667, 0.0655], ["C", 0.5, 0.1667, 0.0655], ["C", 0.6667, 0.5, 0.0655], ["C", 0.8333, 0.8333, 0.0655], ["C", 0.6667, 1.0, 0.0655], ["C", 0.8333, 0.3333, 0.0655], ["C", 0.0, 0.6667, 0.0655], ["C", 0.0, 0.1667, 0.0655], ["Si", 0.1667, 0.5, 0.105], ["Si", 0.3333, 0.8333, 0.105], ["Si", 0.1667, 1.0, 0.105], ["Si", 0.3333, 0.3333, 0.105], ["Si", 0.5, 0.6667, 0.105], ["Si", 0.5, 0.1667, 0.105], ["Si", 0.6667, 0.5, 0.105], ["Si", 0.8333, 0.8333, 0.105], ["Si", 0.6667, 1.0, 0.105], ["Si", 0.8333, 0.3333, 0.105], ["Si", 0.0, 0.6667, 0.105], ["Si", 0.0, 0.1667, 0.105], ["C", 0.1667, 0.6667, 0.1181], ["C", 0.3333, 0.0, 0.1181], ["C", 0.1667, 0.1667, 0.1181], ["C", 0.3333, 0.5, 0.1181], ["C", 0.5, 0.8333, 0.1181], ["C", 0.5, 0.3333, 0.1181], ["C", 0.6667, 0.6667, 0.1181], ["C", 0.8333, 0.0, 0.1181], ["C", 0.6667, 0.1667, 0.1181], ["C", 0.8333, 0.5, 0.1181], ["C", 0.0, 0.8333, 0.1181], ["C", 0.0, 0.3333, 0.1181], ["Si", 0.1667, 0.6667, 0.1575], ["Si", 0.3333, 0.0, 0.1575], ["Si", 0.1667, 0.1667, 0.1575], ["Si", 0.3333, 0.5, 0.1575], ["Si", 0.5, 0.8333, 0.1575], ["Si", 0.5, 0.3333, 0.1575], ["Si", 0.6667, 0.6667, 0.1575], ["Si", 0.8333, 0.0, 0.1575], ["Si", 0.6667, 0.1667, 0.1575], ["Si", 0.8333, 0.5, 0.1575], ["Si", 0.0, 0.8333, 0.1575], ["Si", 0.0, 0.3333, 0.1575], ["C", 1.0, 0.5, 0.1705], ["C", 0.1667, 0.8333, 0.1705], ["C", 0.0, 0.0, 0.1705], ["C", 0.1667, 0.3333, 0.1705], ["C", 0.3333, 0.6667, 0.1705], ["C", 0.3333, 0.1667, 0.1705], ["C", 0.5, 0.5, 0.1705], ["C", 0.6667, 0.8333, 0.1705], ["C", 0.5, 1.0, 0.1705], ["C", 0.6667, 0.3333, 0.1705], ["C", 0.8333, 0.6667, 0.1705], ["C", 0.8333, 0.1667, 0.1705], ["Si", 1.0, 0.5, 0.21], ["Si", 0.1667, 0.8333, 0.21], ["Si", 0.0, 0.0, 0.21], ["Si", 0.1667, 0.3333, 0.21], ["Si", 0.3333, 0.6667, 0.21], ["Si", 0.3333, 0.1667, 0.21], ["Si", 0.5, 0.5, 0.21], ["Si", 0.6667, 0.8333, 0.21], ["Si", 0.5, 1.0, 0.21], ["Si", 0.6667, 0.3333, 0.21], ["Si", 0.8333, 0.6667, 0.21], ["Si", 0.8333, 0.1667, 0.21], ["C", 0.1667, 0.6667, 0.2231], ["C", 0.3333, 0.0, 0.2231], ["C", 0.1667, 0.1667, 0.2231], ["C", 0.3333, 0.5, 0.2231], ["C", 0.5, 0.8333, 0.2231], ["C", 0.5, 0.3333, 0.2231], ["C", 0.6667, 0.6667, 0.2231], ["C", 0.8333, 0.0, 0.2231], ["C", 0.6667, 0.1667, 0.2231], ["C", 0.8333, 0.5, 0.2231], ["C", 0.0, 0.8333, 0.2231], ["C", 0.0, 0.3333, 0.2231], ["H", 0.1667, 0.6667, 0.2454], ["H", 0.3333, 0.0, 0.2454], ["H", 0.1667, 0.1667, 0.2454], ["H", 0.3333, 0.5, 0.2454], ["H", 0.5, 0.8333, 0.2454], ["H", 0.5, 0.3333, 0.2454], ["H", 0.6667, 0.6667, 0.2454], ["H", 0.8333, 0.0, 0.2454], ["H", 0.6667, 0.1667, 0.2454], ["H", 0.8333, 0.5, 0.2454], ["H", 0.0, 0.8333, 0.2454], ["H", 0.0, 0.3333, 0.2454], ["O", 0.2555, 0.8006, 0.7623], ["N", 0.5983, 0.5547, 0.7685], ["Nb", 0.6412, 0.6917, 0.7394], ["Nb", 0.3265, 0.7439, 0.7318], ["O", 0.8392, 0.5001, 0.9221], ["Nb", 0.1826, 0.1577, 0.8182], ["O", 0.811, 0.9771, 0.921], ["O", 0.2179, 0.209, 0.8926], ["O", 0.5468, 0.6044, 0.7069], ["O", 0.7128, 0.6749, 0.9204], ["O", 0.9904, 0.8237, 0.7829], ["Ti", 0.1852, 0.0141, 0.6311], ["O", 0.4645, 0.7646, 0.6492], ["O", 0.8119, 0.1438, 0.6048], ["O", 0.1991, 0.2975, 0.8404], ["O", 0.574, 0.1051, 0.7195], ["O", 0.4815, 0.9668, 0.6054], ["N", 0.8847, 0.314, 0.727], ["O", 0.0046, 0.9938, 0.606], ["Nb", 0.282, 0.2112, 0.7443], ["O", 0.1434, 0.7089, 0.8205], ["O", 0.5203, 0.499, 0.965], ["O", 0.7054, 0.3366, 0.8682], ["O", 0.7935, 0.8933, 0.7495], ["O", 0.8144, 0.1522, 0.9663], ["Nb", 0.7476, 0.2252, 0.633], ["O", 0.3057, 0.6517, 0.605], ["Nb", 0.7023, 0.5666, 0.6869], ["Nb", 0.163, 0.8383, 0.793], ["Ti", 0.1489, 0.6561, 0.8586], ["O", 0.0014, 0.8439, 0.6467], ["O", 0.3146, 0.162, 0.9664], ["N", 0.0646, 0.1898, 0.7493], ["Nb", 0.2713, 0.4058, 0.883], ["O", 0.0233, 0.5024, 0.9657], ["O", 0.9727, 0.5298, 0.8684], ["O", 0.2433, 0.5573, 0.8645], ["Nb", 0.1337, 0.464, 0.6327], ["Nb", 0.2945, 0.3108, 0.6784], ["O", 0.2682, 0.0244, 0.8058], ["O", 0.0028, 0.5198, 0.6046], ["O", 0.1465, 0.3446, 0.6045], ["Ti", 0.4534, 0.0623, 0.6877], ["O", 0.4976, 0.7603, 0.744], ["Nb", 0.1921, 0.0079, 0.8816], ["Nb", 0.1517, 0.4855, 0.9383], ["O", 0.7096, 0.353, 0.7735], ["N", 0.6876, 0.3149, 0.609], ["Nb", 0.0713, 0.3332, 0.7222], ["O", 0.1726, 0.8351, 0.6057], ["Nb", 0.5505, 0.3762, 0.7848], ["O", 0.3127, 0.9888, 0.9208], ["O", 0.6851, 0.8433, 0.9655], ["O", 0.8036, 0.6951, 0.7158], ["Nb", 0.9687, 0.653, 0.634], ["Nb", 0.831, 0.8767, 0.6341], ["Nb", 0.8613, 0.3855, 0.8977], ["O", 0.3921, 0.1334, 0.8672], ["Ti", 0.4882, 0.5849, 0.6423], ["N", 0.3022, 0.3481, 0.7178], ["Nb", 0.6885, 0.0371, 0.9361], ["O", 0.3329, 0.6808, 0.9654], ["O", 0.0826, 0.2728, 0.6872], ["O", 0.6761, 0.405, 0.7085], ["O", 0.7225, 0.1866, 0.9127], ["O", 0.9478, 0.3509, 0.6471], ["O", 0.1515, 0.0049, 0.7441], ["N", 0.8378, 0.5528, 0.6607], ["O", 0.6899, 0.7032, 0.6557], ["O", 0.311, 0.1413, 0.6054], ["O", 0.1561, 0.6565, 0.6469], ["Nb", 0.1836, 0.9999, 0.9453], ["O", 0.1794, 0.8463, 0.9665], ["O", 0.3128, 0.9601, 0.652], ["O", 0.5519, 0.3704, 0.9094], ["O", 0.8423, 0.6676, 0.6053], ["O", 0.5129, 0.8789, 0.9194], ["O", 0.3709, 0.1694, 0.6933], ["O", 0.3499, 0.86, 0.7018], ["O", 0.3183, 0.489, 0.9177], ["O", 0.1918, 0.8356, 0.8734], ["O", 0.5075, 0.9936, 0.9651], ["O", 0.3135, 0.2786, 0.7849], ["O", 0.2077, 0.6765, 0.9205], ["Nb", 0.9806, 0.9944, 0.7623], ["Ti", 0.351, 0.8282, 0.9381], ["N", 0.0315, 0.3755, 0.9085], ["O", 0.195, 0.5487, 0.7256], ["O", 0.5378, 0.3568, 0.8247], ["O", 0.1906, 0.1425, 0.6552], ["O", 0.0066, 0.0765, 0.7998], ["Nb", 0.3517, 0.8247, 0.6323], ["Nb", 0.7008, 0.2869, 0.7345], ["Nb", 0.6531, 0.4869, 0.9389], ["O", 0.6658, 0.3526, 0.9654], ["O", 0.4937, 0.5215, 0.6071], ["O", 0.6007, 0.1305, 0.6611], ["O", 0.1651, 0.3501, 0.9651], ["N", 0.2882, 0.4701, 0.6545], ["Nb", 0.5306, 0.3276, 0.8662], ["O", 0.8348, 0.014, 0.6532], ["O", 0.8279, 0.677, 0.9656], ["O", 0.0512, 0.9379, 0.9138], ["Ti", 0.8189, 0.8315, 0.9407], ["O", 0.4705, 0.2411, 0.752], ["O", 0.1055, 0.0138, 0.8486], ["O", 0.501, 0.4385, 0.6649], ["O", 0.4563, 0.4617, 0.8691], ["O", 0.003, 0.9799, 0.966], ["O", 0.6893, 0.8377, 0.6052]]}, "definitions": "The barrier for holes is the channel's valence edge less the insulator's, and that for electrons is the insulator's conduction edge less the channel's. By our own rule, the glass's valence edge passes over one filled level for every 20 anions, which in oxides usually puts it 0.2 to 0.7 eV under the highest, and with nitrogen can put it further. Its conduction edge passes over up to as many empty levels that are spread over fewer than ten atoms.", "run_times": ["r²SCAN and HSE06 on the channel's crystal (8 atoms): 8 s on 16 vCPUs (Intel Xeon).", "melt, quench and vibrations of the glass with PET-MAD, 6 runs (102 atoms): 1,437 to 2,042 s each on 4 vCPUs (AMD EPYC, Intel Xeon).", "r²SCAN relaxation of the glass in the DFT code, 6 runs (102 atoms): 473 to 756 s each on 16 vCPUs (AMD EPYC, Intel Xeon).", "levels of the glass in the DFT code, once with HSE06 and twice with dielectric-dependent PBE0, 6 runs (102 atoms): 294 to 626 s each on 16 vCPUs (AMD EPYC, Intel Xeon).", "melt and quench of the insulator on the channel with PET-MAD, 10 runs (278 atoms): 793 to 4,846 s each on 16 vCPUs (AMD EPYC, Intel Xeon).", "r²SCAN relaxation of the stack in the DFT code, 10 runs (374 atoms): 281 to 1,513 s each on 16 vCPUs (AMD EPYC, Intel Xeon)."]}